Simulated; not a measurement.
{"formula": "BaGe2S5", "space_group": "Fd-3m", "property": "band gap under pressure", "method": {"name": "r²SCAN+rVV10, from cells of slightly less and more volume with the shape and atoms relaxed, at 0 K", "program": "dft", "known_error": "In our tests of r²SCAN on nine mostly stiff crystals without moments, the gap's dE/d ln V was on average 1.0 eV from the measured one and its dE/dP 7 meV per GPa, though a soft crystal's error per GPa can be many times that."}, "notes": ["The remaining notes are on the crystal's structure and ground state.", "The gap in r²SCAN+rVV10 is typically 20 to 30% too narrow, by our tests."], "values": {"gap_slope_with_pressure_meV_per_GPa": -47.3, "gap_slope_with_log_volume_eV": 1.6, "least_direct_gap_slope_with_log_volume_eV": 1.6, "hydrostatic_bulk_modulus_GPa": 33.8}, "structure": {"origin_choice": 2, "cell": {"a": 14.936}, "sites": [["Ba", "16c", 0, 0, 0], ["Ge", "32e", 0.2913, 0.2913, 0.2913], ["S", "32e", 0.2083, 0.2083, 0.2083], ["S", "48f", 0.4501, 0.125, 0.125]], "relaxed_in": "r²SCAN+rVV10", "starting_structure": "a measured one from the Crystallography Open Database"}, "ground_state": {"method": "r²SCAN+rVV10", "program": "dft", "energy_above_hull_meV_per_atom": 0, "band_gap_eV": 2.62, "magnetic_order": "none"}, "notes_on_the_results": {"notes": ["With 2% less and more volume (steps of 0.02 in ln V), and the shape and atoms relaxed, the pressure changes by +0.71 and −0.64 GPa, which is a bulk modulus of 33.8 GPa.", "The r²SCAN+rVV10 gap changes by −33 meV when squeezed and by +31 meV when stretched, so dE/d ln V is 1.60 eV and dE/dP is −47.3 meV per GPa.", "The gap stays direct, so the least direct gap has nearly the same slope."]}, "run_times": {"this_property": ["r²SCAN+rVV10 relaxation in a fixed cell, 3 runs (32 atoms, 4×4×4 k-mesh): from 13 s (1 step) to 28 s (4 steps) on 16 vCPUs (AMD EPYC), summing to 64 s.", "r²SCAN+rVV10 single point with band energies, 3 runs (32 atoms, 16 k-points, bands at 16 k-points): 11 to 13 s each on 16 vCPUs (AMD EPYC), summing to 37 s.", "Together these used 27 vCPU-minutes."]}}